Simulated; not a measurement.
{"formula": "KCo2S2", "space_group": "I4/mmm", "property": "band gap", "method": {"name": "HSE06, without phonons or spin–orbit coupling", "program": "dft", "known_error": "In our tests HSE06 left no gap in two magnets that are measured to have one of about 1 eV or more."}, "notes": ["The calculation keeps the crystal's symmetry, so it could miss a gap that needs orbitals or charges to order, or atoms to pair.", "The remaining notes are on the crystal's structure and ground state.", "r²SCAN can give a metal moments that are too large, or that the real one lacks, and can choose the wrong order.", "r²SCAN puts the magnetic metals Cr, Fe and Co too low in energy beside many of their compounds, so this crystal's energy above the hull may be too high."], "caution": "The crystal's structure or ground state is in some doubt; see the notes after the results.", "values": {"band_gap_eV": 0.0}, "structure": {"cell": {"a": 3.668, "c": 13.709}, "sites": [["K", "2a", 0, 0, 0], ["Co", "4d", 0, 0.5, 0.25], ["S", "4e", 0, 0, 0.3549]], "relaxed_in": "r²SCAN", "starting_structure": "a calculated one from the Materials Project"}, "ground_state": {"method": "r²SCAN", "program": "dft", "energy_above_hull_meV_per_atom": 17, "band_gap_eV": 0.0, "magnetic_order": "antiferromagnetic", "kind_of_order_is_decided_in_this_method": false}, "notes_on_the_results": {"notes": ["The remaining notes are on the crystal's structure and ground state.", "The magnetic order is undecided, since the lowest states are too close to rank with confidence.", "The Co ions lie on a symmetry axis and, by a rough count from the net moment, may have their d level partly filled, and no run started from a Jahn–Teller distortion that alternates from ion to ion. So r²SCAN could have missed a gap that needs such a distortion, or an order of the orbitals or charges."]}, "run_times": {"this_property": ["HSE06 single point with band energies, 2 runs (10 atoms, 98 k-points, bands at 6 k-points, spin-polarised): 4.8 to 16 min each on 16 vCPUs (AMD EPYC).", "PBEsol+U single point (10 atoms, 16 k-points, spin-polarised): 8 s on 4 vCPUs (AMD EPYC).", "PBEsol+U search for the lowest filling of the orbitals (10 atoms, 16 k-points, spin-polarised, light settings): 70 s on 4 vCPUs (AMD EPYC).", "PBEsol+U single point (10 atoms, 16 k-points, spin-polarised): 11 s on 4 vCPUs (AMD EPYC).", "Together these used 5.6 vCPU-hours."]}}